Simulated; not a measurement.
{"formula": "Au5AlSn4", "space_group": "P-1", "property": "relaxed structure and formation energy", "method": {"name": "r²SCAN", "program": "dft", "known_error": "On alloys and other crystals with few anions or none in our tests, it missed measured formation enthalpies by 0.05 eV per atom and volumes by 1.5% on average. Its competing phases and elements may have used any of our builds. Put on one zero, their energies agreed within 0.13 meV per atom in nine of ten, but about one magnetic run in fifty ended in another state."}, "notes": ["DFT took every step of the relaxation. No distortion of lower symmetry was looked for, except any that an order of spins or orbitals brings, so the crystal may be unstable against one.", "The values with spin–orbit coupling rest on a further run, with no atom moved. All the others leave it out.", "The hull is built from a list of measured and predicted phases of these elements, in the same method. Most of those were relaxed by a learned potential and then loosely by DFT, which in a few left the potential's cell as it was.", "In our tests the cohesive energies of 22 transition metals missed by 0.4 eV per atom on average, and a compound carries its elements' errors in proportion.", "The states at the Fermi level are averaged over about 0.1 eV.", "A label such as Au1 counts that element's sites, in the structure's order.", "The formation energy is relative to fcc Au, fcc Al and grey Sn.", "Our list of phases has no other structure of this formula, so none was compared.", "r²SCAN puts grey tin, the reference for Sn, about 0.1 eV per atom too far below white tin, the metal (against the real difference in Mehl et al., arXiv:2010.07168). So a metal's formation energy can be about 0.1 eV too high for each Sn atom, as our fit to measured intermetallics also finds, with a wide scatter. That changes its energy above the hull only where elemental Sn is a competing phase."], "caution": "Some of these results are doubtful; see the notes after them.", "values": {"formation_energy_eV_per_atom": -0.11, "energy_above_hull_meV_per_atom": 76, "cohesive_energy_eV_per_atom": 3.49, "band_gap_eV": 0.0, "states_at_fermi_level_per_eV_per_atom": 0.36, "unenhanced_sommerfeld_coefficient_mJ_per_K2_per_mol_of_atoms": 0.86, "density_g_per_cm3": 11.43, "volume_Å3_per_atom": 21.6, "magnetic_order": "none", "formation_energy_with_spin_orbit_eV_per_atom": -0.113, "band_gap_with_spin_orbit_eV": 0.0, "states_at_fermi_level_with_spin_orbit_per_eV_per_atom": 0.36, "dimensions_of_bonding": 3, "is_polar": false, "nearest_neighbours_Å": {"Au–Al": 2.54, "Au–Sn": 2.77}, "neighbours": {"Au1": "4 Sn (2 at 2.77 and 2 at 2.98 Å), 2 Al at 2.77 Å and 2 Au at 3.30 Å", "Au2": "1 Al at 2.69 Å, 5 Sn at 2.77 to 3.08 Å and 2 Au at 2.92 and 3.29 Å", "Au3": "1 Al at 2.54 Å, 5 Sn at 2.80 to 2.88 Å and 2 Au at 3.29 and 3.30 Å", "Al": "6 Au (2 at 2.54, 2 at 2.69 and 2 at 2.77 Å) [octahedron, angles 77 to 103°]", "Sn1": "6 Au at 2.80 to 3.08 Å [octahedron, angles 69 to 101°]", "Sn2": "6 Au at 2.77 to 2.97 Å, 4 Sn at 3.55 to 3.71 Å and 1 Al at 3.56 Å"}, "lowest_mixture_of_other_formulas": [{"formula": "AuSn", "space_group": "P6_3/mmc", "share_of_atoms": 0.8, "formation_energy_eV_per_atom": -0.13, "structure_is_from": "the Materials Project"}, {"formula": "Au7Al4", "space_group": "P2_1/m", "share_of_atoms": 0.11, "formation_energy_eV_per_atom": -0.349, "structure_is_from": "our own calculations"}, {"formula": "AuAl2", "space_group": "Fm-3m", "share_of_atoms": 0.09, "formation_energy_eV_per_atom": -0.483, "structure_is_from": "the Materials Project"}], "energy_above_that_mixture_meV_per_atom": 76}, "structure": {"cell": {"a": 5.55, "b": 6.196, "c": 7.122, "alpha": 86.33, "beta": 113.71, "gamma": 105.35}, "sites": [["Au", "1a", 0, 0, 0], ["Au", "2i", 0.1767, 0.8557, 0.6093], ["Au", "2i", 0.393, 0.6566, 0.1958], ["Al", "1d", 0.5, 0, 0], ["Sn", "2i", 0.1308, 0.4259, 0.7979], ["Sn", "2i", 0.3488, 0.2313, 0.3715]], "relaxed_in": "r²SCAN", "before_relaxation": {"source": "a calculated one from the Alexandria database", "space_group": "P-1", "cell": {"a": 5.641, "b": 6.34, "c": 6.69, "alpha": 91.95, "beta": 104.18, "gamma": 107.94}, "sites": [["Au", "1a", 0, 0, 0], ["Au", "2i", 0.1597, 0.8736, 0.6372], ["Au", "2i", 0.4392, 0.6219, 0.1654], ["Al", "1d", 0.5, 0, 0], ["Sn", "2i", 0.0465, 0.4122, 0.7614], ["Sn", "2i", 0.3845, 0.2277, 0.3892]]}}, "notes_on_the_results": {"notes": ["The crystal's relaxation moved far from the starting structure.", "Started from a learned potential's guess instead, DFT relaxes the crystal into another form, which isn't clearly lower.", "No lower state came from starting with parallel spins."]}, "run_times": {"relaxation_and_ground_state": ["The learned potential PET-MAD, first guess at the structure, which DFT may not use (10 atoms): 15 s on 4 vCPUs (AMD EPYC).", "r²SCAN single point, 2 runs (10 atoms, 48 k-points, spin-polarised): 16 s each on 4 vCPUs (AMD EPYC).", "r²SCAN single point, 8 runs (10 atoms): from 6 s (180 k-points, light settings) to 18 s (480 k-points) on 16 vCPUs (AMD EPYC), summing to 95 s.", "r²SCAN relaxation, 6 runs (10 atoms): from 8 s (80 k-points, 5 steps) to 85 s (480 k-points, 14 steps) on 16 vCPUs (AMD EPYC), summing to 3.9 min.", "r²SCAN single point with band energies (10 atoms, 245 k-points, bands at 583 k-points): 28 s on 16 vCPUs (AMD EPYC).", "r²SCAN single point with density of states (10 atoms, 96 k-points, 768-point k-mesh for the density of states): 13 s on 16 vCPUs (AMD EPYC).", "r²SCAN+SOC single point with density of states (10 atoms, 96 k-points, 768-point k-mesh for the density of states): 69 s on 16 vCPUs (AMD EPYC).", "Together these used 2.0 vCPU-hours."]}}